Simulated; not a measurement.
{"material": "amorphous SiO₂/largely crystalline HfO₂ with an oxide layer of 75% Sc and 25% Ga", "family": "dipole layers between amorphous silica and largely crystalline hafnia", "design": {"dopant": "Ga", "codopant": "Sc", "share": 75}, "added_cations_1e14_per_cm2": {"Ga": 1.81, "Sc": 5.44}, "method": "Learned potentials made this structure. NEP89 quenched the two films, and PET-MAD relaxed them, and then, with every mass set to 25 u, melted the middle of the stack at 5000 K, held it at 3200 K for 4.5 ps, cooled it to 1400 K in 9 ps and then to 100 K, and relaxed it. r²SCAN at 500 eV (PAW, Γ point, dipole correction) then relaxed it for up to 12 steps, towards 0.12 eV/Å. Atoms tagged 0 stayed where the potentials put them, and those tagged 2 moved as one body. The undoped stacks' and crystalline oxides' values were calculated beforehand in the DFT code, with the same PAW files. A threshold shift is the vacuum step of a blank, which is the same stack with a layer of HfO₂, less this stack's.", "check_against_measurements": "This method missed its check: for six elements, differences between mean shifts were 0.32 V off, where 0.25 was allowed and predicting no change gives 0.44. That supports a large change's direction, and not its size. The other quantities are unchecked. No measured shift was compared for Ga. Measured with Sc alone, in other stacks: −0.05 V for a whole film of its oxide, with fixed charge taken out (Adachi et al., ECS Transactions 11(4), 157, 2007).", "limits": "There is no silicon channel, gate metal or fixed charge, and the layer was put at the interface by hand. The potentials have no explicit long-range electrostatics. PET-MAD's energies favour large dipoles more than r²SCAN's do, so it probably exaggerates differences between layers. The slab's free faces can set its gap. The melt's height is fixed by an assumed volume for each oxide, which the added thickness mostly repeats.", "note": "This is one small glass. Its step scatters from glass to glass by 0.6 to 1.2 V, depending on the layer, so only the mean of many is a prediction. A state's shares are as the DFT code divides it among the atoms, and another division would give other shares.", "zero_of_the_shifts": "The blank only adds HfO₂ to HfO₂, which should shift nothing, yet its vacuum step lies 0.26 ± 0.05 V from that of the stack with no layer, for an unknown cause. So the zero of these shifts is unsure by about that much, and those from the blank were mostly more negative than the measured ones. This layer's mean shift is negative from the blank and positive from the stack with no layer, so the calculation doesn't show which way it moves a threshold.", "threshold_shift_of_all_cells_V": {"mean": -0.206, "standard_error": 0.065, "cells": 125, "mean_from_the_stack_with_no_layer": 0.062}, "r2SCAN": {"vacuum_step_hafnia_less_silica_eV": -2.007, "slab_gap_eV": 4.343, "highest_filled_state_shares": {"Si": 0.03, "O": 0.95, "Hf": 0.0, "Sc": 0.02, "Ga": 0.0}, "lowest_empty_state_shares": {"Si": 0.01, "O": 0.46, "Hf": 0.31, "Sc": 0.13, "Ga": 0.1}, "threshold_shift_V": -0.395, "largest_force_left_eV_per_angstrom": 0.787, "dopants": {"Ga": {"effective_coordination_number": 4.18, "oxygen_bond_angstrom": 1.883, "share_of_its_oxygens_on_Si": 0.12, "share_of_its_oxygens_on_Hf": 0.88}, "Sc": {"effective_coordination_number": 4.81, "oxygen_bond_angstrom": 2.068, "share_of_its_oxygens_on_Si": 0.5, "share_of_its_oxygens_on_Hf": 0.62}}, "Si_O_Si_bridges": 40, "oxygens_on_one_Si": 16, "O_O_bonds": 0}, "structure_from_the_learned_potentials": {"cell_angstrom": [10.5, 10.5, 29.0], "elements": "Si O O O O O Si Si Si O O Si O O O O Si O Si O O Si Si O O O Si O O Si O O Si Si O Si O Si O O Si Si Si O O O O O Si O O O O O O O O O Si O O O Si O Si O Si O O O Si O Hf Hf Hf O O O O O O O O O O O O Hf Hf Hf O O Hf Hf Hf O Hf Hf O Hf Hf O O O O O Hf O O O Hf Hf O Hf O O O Hf O Hf O O O O O O O O Hf O O O O O O Hf Hf Hf O Hf O O O O O Sc Sc O Ga O O O Sc Sc O O O Ga O Sc Sc O O O", "tags": "11100010111010010101100000010100011110001100100101010010101101101001010122221122211221111112112221212121112211112111221221111222221221212221112211111111111111111111", "positions_angstrom": [[9.454, 4.39, 11.286], [8.904, 5.352, 10.104], [5.092, 7.364, 12.181], [1.648, 9.165, 5.819], [3.771, 7.743, 5.441], [7.476, 1.032, 6.082], [2.66, 1.712, 12.154], [8.667, 5.42, 8.495], [8.167, 3.514, 14.051], [3.677, 1.067, 13.226], [7.656, 0.453, 10.25], [5.131, 8.196, 6.228], [9.945, 6.885, 13.854], [7.151, 5.95, 8.375], [3.136, 3.356, 7.384], [7.762, 7.752, 12.431], [9.757, 3.975, 6.473], [9.458, 2.889, 10.757], [4.71, 3.02, 7.356], [6.035, 2.588, 11.34], [3.371, 2.144, 10.781], [0.182, 9.459, 6.435], [2.316, 7.725, 6.137], [6.136, 0.165, 8.104], [9.752, 8.157, 6.098], [8.655, 4.036, 7.661], [6.038, 0.501, 6.545], [10.212, 8.944, 12.327], [9.465, 2.635, 5.668], [1.867, 4.423, 11.31], [4.958, 1.707, 6.418], [1.26, 6.576, 5.718], [10.224, 6.617, 6.283], [3.566, 7.083, 11.666], [1.892, 3.142, 12.394], [4.939, 2.021, 10.331], [7.405, 2.072, 13.748], [5.891, 5.716, 7.386], [1.317, 1.88, 8.686], [0.708, 3.971, 7.19], [6.346, 10.245, 9.671], [4.425, 3.064, 16.348], [0.189, 0.71, 8.845], [9.818, 6.382, 7.854], [6.182, 9.756, 12.914], [0.458, 9.828, 8.011], [9.933, 0.17, 5.719], [4.994, 0.4, 10.276], [9.016, 1.282, 6.436], [0.412, 5.053, 11.714], [6.062, 6.858, 6.212], [10.437, 0.227, 10.331], [9.345, 1.273, 8.056], [4.539, 5.926, 8.278], [3.479, 7.545, 10.117], [2.402, 7.455, 7.748], [8.519, 4.28, 12.659], [9.585, 5.311, 5.545], [10.497, 10.482, 11.89], [3.014, 5.506, 11.772], [4.741, 8.423, 7.799], [2.514, 7.84, 12.653], [9.115, 8.115, 13.238], [5.104, 2.772, 8.901], [6.332, 8.451, 11.958], [5.697, 9.625, 5.722], [1.774, 3.389, 8.255], [1.894, 4.206, 9.687], [5.662, 4.224, 6.787], [7.392, 4.565, 14.993], [3.788, 7.325, 8.554], [6.36, 8.734, 10.337], [4.418, 4.612, 23.119], [7.918, 9.865, 23.137], [6.167, 1.948, 22.022], [7.918, 0.833, 21.745], [0.596, 8.799, 18.42], [0.835, 0.989, 18.938], [6.169, 8.57, 23.506], [4.419, 3.359, 21.534], [7.921, 8.614, 21.552], [2.639, 4.562, 18.762], [5.123, 2.362, 15.151], [6.165, 5.76, 23.552], [6.164, 0.514, 23.558], [4.752, 2.222, 17.728], [7.828, 2.408, 17.944], [1.468, 6.776, 14.052], [7.83, 8.479, 19.313], [6.675, 5.577, 16.457], [5.907, 1.764, 19.913], [4.418, 0.832, 21.737], [0.947, 3.033, 15.487], [1.068, 3.173, 19.323], [4.417, 9.867, 23.134], [0.917, 0.833, 21.738], [0.917, 4.614, 23.124], [8.126, 3.975, 19.331], [4.42, 8.612, 21.551], [6.372, 0.903, 18.243], [7.916, 4.612, 23.123], [8.214, 10.457, 18.967], [2.668, 0.516, 23.555], [9.812, 0.056, 16.447], [3.381, 9.918, 19.225], [3.996, 7.302, 17.522], [2.669, 7.202, 22.031], [9.664, 3.32, 23.498], [0.269, 2.908, 17.364], [9.416, 0.807, 12.754], [4.434, 3.427, 19.447], [4.382, 8.274, 19.254], [9.671, 8.573, 23.508], [0.751, 6.62, 19.152], [6.221, 7.424, 19.906], [1.255, 8.582, 15.076], [7.918, 6.088, 21.739], [9.667, 1.951, 22.026], [10.295, 4.847, 19.388], [9.669, 7.204, 22.032], [2.669, 5.761, 23.552], [1.418, 1.211, 14.942], [0.924, 6.612, 17.173], [9.5, 7.383, 19.891], [2.777, 2.26, 19.984], [2.669, 3.321, 23.49], [0.913, 3.36, 21.54], [9.669, 0.516, 23.559], [2.668, 1.95, 22.021], [7.917, 3.361, 21.537], [4.141, 9.689, 15.149], [9.667, 5.761, 23.552], [0.919, 6.085, 21.738], [5.998, 9.403, 18.346], [0.918, 8.611, 21.55], [9.578, 1.221, 18.099], [0.918, 9.867, 23.133], [6.168, 7.203, 22.03], [6.166, 3.318, 23.491], [10.427, 8.557, 16.618], [9.57, 2.435, 19.875], [1.314, 4.976, 14.964], [4.419, 6.086, 21.734], [2.668, 8.573, 23.504], [8.734, 9.042, 14.586], [2.383, 10.185, 14.228], [5.477, 0.659, 14.183], [6.958, 0.191, 15.874], [7.357, 8.904, 15.948], [8.467, 8.16, 17.271], [6.194, 7.48, 15.76], [6.16, 4.367, 19.542], [2.736, 5.531, 16.733], [8.805, 0.762, 14.685], [4.939, 4.612, 16.738], [3.27, 6.662, 15.109], [1.551, 0.437, 12.263], [4.323, 7.998, 15.818], [7.955, 5.338, 17.843], [7.898, 1.869, 11.506], [1.572, 9.897, 19.788], [2.848, 3.395, 16.263], [9.477, 2.864, 14.826], [2.548, 7.319, 19.909]]}, "structure_after_r2SCAN": {"cell_angstrom": [10.5, 10.5, 29.0], "elements": "Si O O O O O Si Si Si O O Si O O O O Si O Si O O Si Si O O O Si O O Si O O Si Si O Si O Si O O Si Si Si O O O O O Si O O O O O O O O O Si O O O Si O Si O Si O O O Si O Hf Hf Hf O O O O O O O O O O O O Hf Hf Hf O O Hf Hf Hf O Hf Hf O Hf Hf O O O O O Hf O O O Hf Hf O Hf O O O Hf O Hf O O O O O O O O Hf O O O O O O Hf Hf Hf O Hf O O O O O Sc Sc O Ga O O O Sc Sc O O O Ga O Sc Sc O O O", "tags": "11100010111010010101100000010100011110001100100101010010101101101001010122221122211221111112112221212121112211112111221221111222221221212221112211111111111111111111", "positions_angstrom": [[9.555, 4.728, 11.311], [8.879, 5.489, 10.08], [4.986, 7.749, 12.296], [1.648, 9.165, 5.819], [3.771, 7.743, 5.441], [7.476, 1.032, 6.082], [2.483, 1.974, 12.017], [8.667, 5.42, 8.495], [8.187, 4.102, 13.943], [3.572, 1.447, 13.064], [7.556, 0.747, 10.168], [5.131, 8.196, 6.228], [9.75, 7.619, 14.498], [7.151, 5.95, 8.375], [3.136, 3.356, 7.384], [7.625, 8.104, 12.734], [9.757, 3.975, 6.473], [9.5, 3.171, 10.981], [4.71, 3.02, 7.356], [5.764, 2.472, 11.526], [3.208, 2.165, 10.607], [0.182, 9.459, 6.435], [2.316, 7.725, 6.137], [6.136, 0.165, 8.104], [9.752, 8.157, 6.098], [8.655, 4.036, 7.661], [6.038, 0.501, 6.545], [10.124, 9.151, 12.498], [9.465, 2.635, 5.668], [1.932, 4.723, 11.184], [4.958, 1.707, 6.418], [1.26, 6.576, 5.718], [10.224, 6.617, 6.283], [3.563, 7.283, 11.613], [1.863, 3.448, 12.237], [4.792, 2.003, 10.308], [7.427, 2.692, 13.523], [5.891, 5.716, 7.386], [1.317, 1.88, 8.686], [0.708, 3.971, 7.19], [6.328, 10.348, 9.674], [4.379, 3.82, 16.082], [0.189, 0.71, 8.845], [9.818, 6.382, 7.854], [6.101, 10.235, 12.839], [0.458, 9.828, 8.011], [9.933, 0.17, 5.719], [4.899, 0.399, 10.211], [9.016, 1.282, 6.436], [0.514, 5.44, 11.544], [6.062, 6.858, 6.212], [10.406, 0.258, 10.347], [9.345, 1.273, 8.056], [4.539, 5.926, 8.278], [3.593, 7.728, 10.071], [2.402, 7.455, 7.748], [8.675, 4.962, 12.67], [9.585, 5.311, 5.545], [10.401, 10.674, 11.934], [3.201, 5.66, 11.59], [4.741, 8.423, 7.799], [2.314, 7.975, 12.36], [8.923, 8.619, 13.519], [5.104, 2.772, 8.901], [6.255, 8.808, 12.087], [5.697, 9.625, 5.722], [1.774, 3.389, 8.255], [1.895, 4.322, 9.602], [5.662, 4.224, 6.787], [7.308, 5.099, 14.835], [3.788, 7.325, 8.554], [6.478, 8.917, 10.459], [4.433, 5.493, 22.907], [7.934, 10.746, 22.925], [6.183, 2.829, 21.81], [7.933, 1.714, 21.533], [0.577, 9.435, 18.112], [0.858, 1.713, 18.794], [6.185, 9.451, 23.294], [4.434, 4.24, 21.322], [7.937, 9.495, 21.34], [2.178, 5.71, 18.609], [4.874, 3.119, 14.77], [6.181, 6.641, 23.34], [6.18, 1.395, 23.346], [4.847, 2.957, 17.411], [7.865, 3.158, 17.753], [1.346, 7.487, 13.998], [7.921, 9.237, 19.153], [6.68, 6.3, 16.19], [5.896, 2.599, 19.653], [4.433, 1.713, 21.525], [0.906, 3.8, 15.379], [1.005, 4.029, 19.146], [4.433, 10.748, 22.922], [0.933, 1.714, 21.526], [0.933, 5.495, 22.912], [8.163, 4.766, 19.114], [4.436, 9.493, 21.338], [6.435, 1.675, 17.909], [7.932, 5.493, 22.91], [8.187, 11.214, 18.769], [2.683, 1.397, 23.343], [9.858, 0.752, 16.304], [3.454, 10.729, 18.896], [3.962, 7.964, 17.359], [2.685, 8.083, 21.819], [9.68, 4.201, 23.285], [0.192, 3.685, 17.239], [9.254, 1.033, 12.665], [4.632, 4.082, 19.233], [4.379, 9.064, 19.018], [9.686, 9.454, 23.296], [0.81, 7.303, 18.858], [6.227, 8.329, 19.704], [1.22, 9.372, 14.902], [7.934, 6.969, 21.527], [9.682, 2.832, 21.814], [10.107, 5.647, 19.227], [9.685, 8.084, 21.82], [2.685, 6.642, 23.34], [1.538, 2.058, 14.921], [0.867, 7.282, 16.86], [9.558, 8.19, 19.713], [2.786, 3.249, 19.727], [2.684, 4.202, 23.278], [0.929, 4.241, 21.328], [9.684, 1.397, 23.347], [2.683, 2.83, 21.808], [7.933, 4.242, 21.325], [4.2, 10.417, 15.19], [9.683, 6.642, 23.34], [0.935, 6.966, 21.526], [6.015, 10.124, 17.859], [0.934, 9.492, 21.338], [9.633, 1.946, 17.93], [0.933, 10.748, 22.921], [6.184, 8.084, 21.818], [6.182, 4.199, 23.279], [10.244, 9.171, 16.297], [9.576, 3.201, 19.694], [1.278, 5.598, 14.6], [4.435, 6.966, 21.521], [2.683, 9.454, 23.292], [8.554, 9.762, 14.636], [2.429, 10.951, 14.457], [5.485, 1.546, 13.61], [6.986, 1.092, 15.853], [6.99, 9.754, 16.165], [8.362, 8.88, 17.156], [6.138, 8.208, 15.587], [6.193, 5.222, 19.365], [2.733, 6.305, 16.634], [8.731, 1.34, 14.648], [4.945, 5.353, 16.503], [3.152, 7.421, 14.949], [1.386, 0.761, 12.341], [4.288, 8.681, 15.639], [7.925, 6.085, 17.592], [7.883, 2.106, 11.437], [1.6, 10.516, 19.439], [2.802, 4.193, 16.276], [9.445, 3.414, 14.746], [2.534, 8.273, 19.697]]}, "run_times": ["melt and quench of 2 cells with the learned potential PET-MAD, 64 runs (164 atoms): 4,152 to 5,146 s each on 4 vCPUs (AMD EPYC).", "r²SCAN relaxation, 127 runs (164 atoms): 97 to 1,127 s each on 16 vCPUs (AMD EPYC, Intel Xeon).", "HSE06 single point, 4 runs (164 atoms): 407 to 981 s each on 16 vCPUs (AMD EPYC, Intel Xeon)."]}